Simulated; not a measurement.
{"formula": "Y3NbO7", "space_group": "C222_1", "property": "relaxed structure and formation energy", "method": {"name": "r²SCAN", "program": "dft", "known_error": "On oxides and halides in our tests, it missed measured formation enthalpies by 0.07 eV per atom and volumes by 1% on average. Its competing phases and elements may have used any of our builds. Put on one zero, their energies agreed within 0.13 meV per atom in nine of ten, but about one magnetic run in fifty ended in another state."}, "notes": ["A learned potential took the relaxation's first steps, and DFT finished it. No distortion of lower symmetry was looked for, except any that an order of spins or orbitals brings, so the crystal may be unstable against one.", "The hull is built from a list of measured and predicted phases of these elements, in the same method. Most of those were relaxed by a learned potential and then loosely by DFT, which in a few left the potential's cell as it was.", "In our tests the cohesive energies of 22 transition metals missed by 0.4 eV per atom on average, and a compound carries its elements' errors in proportion.", "A label such as Y1 counts that element's sites, in the structure's order.", "The formation energy is relative to hcp Y (ferromagnetic in r²SCAN, unlike the real metal; the moments lower that metal by about 40 meV per Y atom), bcc Nb and O₂ molecules.", "In a wide-gap oxide of Ti, V, Nb, Ta, Mo or W, the gap in r²SCAN is typically 0 to 15% below the measured edge of absorption, by our tests."], "caution": "Some of these results are doubtful; see the notes after them.", "structure": {"cell": {"a": 7.514, "b": 10.486, "c": 7.428}, "sites": [["Y", "4a", 0.0353, 0, 0], ["Y", "8c", 0.2322, 0.2681, 0.759], ["Nb", "4a", 0.5024, 0, 0], ["O", "4b", 0, 0.1289, 0.25], ["O", "4b", 0, 0.5691, 0.25], ["O", "4b", 0, 0.8604, 0.25], ["O", "8c", 0.1787, 0.372, 0.0447], ["O", "8c", 0.2057, 0.3769, 0.4767]], "relaxed_in": "r²SCAN", "before_relaxation": {"source": "a calculated one from the Alexandria database", "space_group": "C222_1", "cell": {"a": 7.629, "b": 10.598, "c": 7.5}, "sites": [["Y", "4a", 0.0406, 0, 0], ["Y", "8c", 0.232, 0.2683, 0.7607], ["Nb", "4a", 0.5029, 0, 0], ["O", "4b", 0, 0.1287, 0.25], ["O", "4b", 0, 0.5709, 0.25], ["O", "4b", 0, 0.8597, 0.25], ["O", "8c", 0.1758, 0.371, 0.0484], ["O", "8c", 0.2074, 0.3764, 0.4781]]}}, "values": {"formation_energy_eV_per_atom": -3.644, "energy_above_hull_meV_per_atom": 7, "cohesive_energy_eV_per_atom": 7.16, "band_gap_eV": 3.35, "gap_is_direct": false, "least_direct_gap_eV": 3.61, "density_g_per_cm3": 5.35, "volume_Å3_per_atom": 13.3, "magnetic_order": "none", "dimensions_of_bonding": 3, "is_polar": false, "nearest_neighbours_Å": {"Nb–O": 1.91, "Y–O": 2.21}, "neighbours": {"Y1": "8 O (6 at 2.31 to 2.38 and 2 at 3.02 Å) [distorted YO₈ cube]", "Y2": "7 O at 2.21 to 2.44 Å", "Nb": "6 O (2 at 1.91, 2 at 1.99 and 2 at 2.04 Å) [NbO₆ octahedron, angles 80 to 98°]", "O1 and O3": "4 Y at 2.21 to 2.38 Å", "O2": "2 Nb at 1.99 Å (137° apart) and 2 Y at 2.44 Å", "O4": "1 Nb at 1.91 Å and 3 Y (1 at 2.27, 1 at 2.42 and 1 at 3.02 Å)", "O5": "1 Nb at 2.04 Å and 3 Y (1 at 2.27, 1 at 2.34 and 1 at 2.40 Å)"}, "shortest_distances_of_other_pairs_Å": {"Y–Nb": 3.48, "Y–Y": 3.49, "Nb–Nb": 3.71}, "lowest_mixture_of_other_formulas": [{"formula": "Y11Nb3O24", "space_group": "P1", "share_of_atoms": 0.864, "formation_energy_eV_per_atom": -3.681, "structure_is_by_analogy": true}, {"formula": "YNbO4", "space_group": "C2/c", "share_of_atoms": 0.136, "formation_energy_eV_per_atom": -3.463, "structure_is_from": "the Materials Project"}], "energy_above_that_mixture_meV_per_atom": 7}, "notes_on_the_results": {"notes": ["Through its 8 O, Y1 shares edges with 10 Y and 2 Nb. Through its 7 O, Y2 shares edges with 7 Y and 2 Nb, and corners with 1 Y and 2 Nb. Through its 6 O, Nb shares edges with 6 Y, and corners with 4 Y and 2 Nb (Nb–O–Nb 137°).", "Another structure of this formula, one built by analogy with a form of Gd₃NbO₇, in space group P-1, is level with the crystal, and has nearly the same volume.", "The relaxed crystal is itself among the listed phases, one built by analogy.", "No moments survive from a start with parallel spins.", "The band gap is indirect, from the zone-boundary point k = (0, 1, 0) to Γ. The least direct gap lies at a point near k = (0.16, 0, 0). Here k is in the reciprocal axes of the conventional cell."]}, "run_times": {"relaxation_and_ground_state": ["The learned potential PET-MAD, first guess at the structure, which DFT may not use (22 atoms): 10 s on 4 vCPUs (Intel Xeon).", "r²SCAN single point, 2 runs (22 atoms): 38 s (36 k-points, spin-polarised) and 91 s (128 k-points) on 4 vCPUs.", "r²SCAN relaxation (22 atoms, 36 k-points, 6 steps): 15 s on 16 vCPUs (AMD EPYC).", "r²SCAN single point with band energies (22 atoms, 36 k-points, bands at 53 k-points): 16 s on 16 vCPUs (AMD EPYC).", "r²SCAN single point with band energies, 2 runs (22 atoms, 36 k-points): 13 s (bands at 7 k-points) and 23 s (bands at 15 k-points) on 4 vCPUs (AMD EPYC).", "Together these used 20 vCPU-minutes."]}}